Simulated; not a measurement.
{"step": "Si• + H₂ → Si–H + H", "site": "a dangling bond on Si, backed by three Si (a centre of the Pb family)", "place": "1.0 Å into the Si from interface 1, Si(001) under nitrided SiO₂", "stack": "nitrided SiO₂ on Si(001)", "series": ["the step X• + H₂ → X–H + H (X is the site's own atom), at the dangling bonds in a stack of nitrided SiO₂ on Si(001)"], "model": "The clean cell has 262 atoms and is 12.2 × 12.2 Å in the plane. It repeats 18 Å of Si and 12 Å of amorphous SiO₂, with no vacuum. In the plane the Si has r²SCAN's lattice constant (a = 5.444 Å). The film is one small, fully bonded network of about 2.3 g/cm³, which stands in for the glass. It has six N atoms near interface 1 and three near interface 2, but its band edges and permittivity are taken as the pure oxide's. The channel's atoms with one, two and three bonds to O or N number 4, 4 and 2 at interface 1, and 4, 6 and 1 at interface 2. The cell is one of 48 networks that were annealed by switching bonds under a model of springs, with five H atoms on chosen sorts of site. The learned potential PET-MAD relaxed the lowest, and r²SCAN chose among eight for a low energy, a clean gap, a small field in the channel and a usual density. The cell was aged until 47 anneals and pushes with PET-MAD proposed nothing that r²SCAN put 0.01 eV lower. r²SCAN then relaxed its atoms and its period. A real interface has many local structures, and this is only one.", "method": "Plane-wave PAW DFT in our DFT code, with waves that fade out about a cutoff of 510 eV and end at 561, the one k-point (¼, ¼, ¼) and 0.01 eV of Gaussian smearing. A model of springs sketched routes for this step, with its possible partners and the sides from which they meet. PET-MAD and another learned potential followed those, and proposed 3 routes. The meta-GGA r²SCAN took a single point at each one's top, and relaxed the ends of each, with all atoms free in a fixed lattice. It ran a climbing-image nudged elastic band of five inner images on 1 of them. The screened hybrid HSE06 then relaxed that route's ends and band again. The values in the double range-separated hybrid HISS and the long-range corrected hybrid LC-ωPBE are single points on HSE06's structures. The values in r²SCAN+rVV10 and the GGA RPBE are single points on r²SCAN's structures. The periodic images of each stage's fitted dipole are removed by this study's own model of layered dielectrics. Every functional's start, top and end were solved with a search for lower electronic states. This is one step at one site of one model, and another mechanism can be lower. The energies have no vibrations, tunnelling or temperature.", "known_errors": "Against 10 measured activation energies of H₂'s reaction with dangling bonds and of the H's loss, with zero-point terms, HSE06 was 0.35 eV off on average (16% of their size). That missed our marks, but beat predicting no change between like cases. The others' mean misses were: HISS 0.36 eV (17%), r²SCAN 0.39 eV (18%). At the Si and Ge of a channel, its barriers counted from H₂ in the gas were on average 0.33 eV too low (21%), and its energies to free an H atom 0.48 eV too high (18%). Some of the measured barriers count from H₂ dissolved in the oxide, which could move that first error by 0.1 eV (6%) either way. Those are all in Si, SiGe, SiC or SiO₂, and no other material's, passivant's or step's energy was checked. In 162 cases drawn at random, a wider search from another seed found a top over 0.1 eV lower in r²SCAN for 11, by up to 1.05 eV (65% of its barrier). In 124 cases, VASP's r²SCAN barrier on the same structures differed by 0.01 eV on average (0.9%). A site alone was relaxed once from the clean stack's structure, with no search for lower forms. ", "notes": ["In HSE06 and r²SCAN the H that is given off ends bonded to Si117, and not as a free atom."], "conventions": "The reaction energy is the end's less the start's. Each is this route's own local minimum, with the reactants or the products side by side, and their lowest form can lie well under it. Atoms keep their numbers in the clean stack, but for added ones and the site's own H, which follow those, and z runs across the layers. Each near atom is given in one periodic image, so a bond may cross the cell's edge. An IAO charge is an atom's charge in our DFT code's intrinsic atomic orbitals.", "bonds_in_HSE06": {"broken": ["H263–H264"], "formed": ["Si117–H264", "Si130–H263"]}, "barrier_eV": {"HSE06": 0.3, "HISS": 0.4, "LC-ωPBE": 0.54, "r²SCAN": 0.24, "r²SCAN+rVV10": 0.24, "RPBE": 0.25}, "reverse_barrier_eV": {"HSE06": 0.28, "HISS": 0.36, "LC-ωPBE": 0.46, "r²SCAN": 0.26, "r²SCAN+rVV10": 0.26, "RPBE": 0.2}, "reaction_energy_eV": {"HSE06": 0.02, "HISS": 0.04, "LC-ωPBE": 0.09, "r²SCAN": -0.02, "r²SCAN+rVV10": -0.02, "RPBE": 0.05}, "eV over the neutral dangling bond alone and H₂ in the gas": {"start": {"HSE06": 0.79, "HISS": 0.82, "LC-ωPBE": 0.86, "r²SCAN": 0.78, "r²SCAN+rVV10": 0.68, "RPBE": 1.0}, "top": {"HSE06": 1.09, "HISS": 1.23, "LC-ωPBE": 1.4, "r²SCAN": 1.01, "r²SCAN+rVV10": 0.92, "RPBE": 1.25}, "end": {"HSE06": 0.81, "HISS": 0.86, "LC-ωPBE": 0.94, "r²SCAN": 0.75, "r²SCAN+rVV10": 0.66, "RPBE": 1.05}}, "eV over the neutral passivated site alone and a free H atom": {"start": {"HSE06": -0.52, "HISS": -0.43, "LC-ωPBE": -0.34, "r²SCAN": -0.66, "r²SCAN+rVV10": -0.72, "RPBE": -0.54}, "top": {"HSE06": -0.21, "HISS": -0.03, "LC-ωPBE": 0.2, "r²SCAN": -0.43, "r²SCAN+rVV10": -0.49, "RPBE": -0.29}, "end": {"HSE06": -0.49, "HISS": -0.39, "LC-ωPBE": -0.26, "r²SCAN": -0.69, "r²SCAN+rVV10": -0.74, "RPBE": -0.49}}, "reaction_energy_between_the_separated_parts_eV": {"HSE06": 1.3, "HISS": 1.25, "LC-ωPBE": 1.2, "r²SCAN": 1.44, "r²SCAN+rVV10": 1.41, "RPBE": 1.55}, "agreement_of_the_functionals": {"spread_of_the_barrier": "0.30 eV, or 100% of HSE06's barrier", "all_give_the_reaction_energy_one_sign": false}, "paths": {"HSE06": {"distance_along_it_angstrom": [0.0, 0.64, 1.26, 2.19, 2.88, 3.51, 4.19], "uncorrected_energy_eV": [0.0, 0.02, 0.01, 0.09, 0.3, 0.07, 0.02], "lengths_angstrom": {"Si117–H264": [3.09, 2.73, 2.49, 2.31, 1.87, 1.54, 1.54], "Si130–H263": [2.83, 2.56, 2.19, 2.08, 1.67, 1.49, 1.49], "H263–H264": [0.77, 0.75, 0.76, 0.77, 1.02, 1.72, 2.04]}}, "r²SCAN": {"distance_along_it_angstrom": [0.0, 0.66, 1.39, 2.14, 2.84, 3.38, 4.02], "uncorrected_energy_eV": [0.0, 0.04, 0.01, 0.08, 0.24, 0.03, -0.02], "lengths_angstrom": {"Si117–H264": [3.14, 2.75, 2.47, 2.31, 1.84, 1.55, 1.54], "Si130–H263": [2.81, 2.57, 2.09, 2.08, 1.69, 1.5, 1.49], "H263–H264": [0.77, 0.75, 0.77, 0.77, 1.0, 1.66, 2.06]}}}, "hydrogen's_vibrations_in_r²SCAN": {"moving_atoms_with_all_others_held": ["H263", "H264"], "harmonic_modes_per_cm": {"start": [251, 419, 465, 530, 762, 3690], "top": ["512i", 312, 757, 867, 888, 1274], "end": [471, 605, 626, 757, 1780, 2163], "H₂ in the gas": [4437]}, "zero_point_energy_to_add_eV": {"barrier": {"H": -0.125, "D": -0.088}, "top_over_H₂_in_the_gas": {"H": -0.02, "D": -0.01}, "reverse_barrier": {"H": -0.143, "D": -0.101}, "reaction_energy": {"H": 0.018, "D": 0.013}}}, "rates": {"about": "Estimates as (kT/h) exp(−barrier/kT), with any zero-point term above, and with no entropy or tunnelling. They are for atoms that already lie as at that end, so the supply of a reactant isn't in them. A barrier under 0.15 eV has none, nor has a path with no top between its ends, or an end that is held or that lies over a dip. The isotope ratio is from the harmonic partition functions of the modes above. An error of 0.1 eV is a factor of 18 at 125 °C, and of 6 at 400 °C.", "forward at 125 °C": {"log10_per_second": {"HSE06": 10.7, "HISS": 9.4, "LC-ωPBE": 7.7}, "spread_in_decades": 3.0, "rate_over_that_with_D_for_every_moving_H": 4.0}, "forward at 400 °C": {"log10_per_second": {"HSE06": 11.8, "HISS": 11.1, "LC-ωPBE": 10.0}, "spread_in_decades": 1.8, "rate_over_that_with_D_for_every_moving_H": 2.5}, "reverse at 125 °C": {"log10_per_second": {"HISS": 10.2, "LC-ωPBE": 8.9}, "spread_in_decades": 1.3, "rate_over_that_with_D_for_every_moving_H": 3.5}, "reverse at 400 °C": {"log10_per_second": {"HISS": 11.5, "LC-ωPBE": 10.8}, "spread_in_decades": 0.7, "rate_over_that_with_D_for_every_moving_H": 2.1}}, "electrons_in_HSE06": {"gap of Si, eV": 1.13, "start": {"iao_charges": {"H263": -0.01, "H264": 0.0, "Si130": -0.1}, "hirshfeld_spins": {"Si130": 0.53}, "localised orbitals over the valence edge of Si": [{"eV": -0.12, "spin": "up", "filling": 1.0, "largest_shares": {"Si130": 0.36, "H264": 0.06}}, {"eV": 1.4, "spin": "down", "filling": 0.0, "largest_shares": {"Si130": 0.3, "H264": 0.06}}]}, "top": {"iao_charges": {"H263": -0.05, "H264": -0.03, "Si130": -0.03}, "hirshfeld_spins": {"Si130": 0.22, "H264": 0.12, "Si128": 0.09, "Si117": 0.07}, "localised orbitals over the valence edge of Si": [{"eV": 0.42, "spin": "up", "filling": 1.0, "largest_shares": {"Si130": 0.14, "H264": 0.13, "Si128": 0.08, "Si108": 0.08}}, {"eV": 1.3, "spin": "down", "filling": 0.0, "largest_shares": {"H264": 0.11, "Si130": 0.11, "Si128": 0.07, "Si108": 0.05}}]}, "end": {"iao_charges": {"H263": -0.09, "H264": -0.06, "Si130": 0.02}, "hirshfeld_spins": {"Si108": 0.18, "H264": 0.14, "Si117": 0.11, "Si107": 0.09}, "localised orbitals over the valence edge of Si": [{"eV": 0.0, "spin": "up", "filling": 1.0, "largest_shares": {"Si108": 0.16, "H264": 0.13, "Si117": 0.09, "Si107": 0.07}}, {"eV": 0.89, "spin": "down", "filling": 0.0, "largest_shares": {"Si108": 0.15, "H264": 0.14, "Si107": 0.08, "Si117": 0.07}}]}}, "ends_in_HSE06": {"start": [{"atom": "H263", "bonds_angstrom": {"H264": 0.767}}, {"atom": "H264", "bonds_angstrom": {"H263": 0.767}}, {"atom": "Si130", "bonds_angstrom": {"Si120": 2.318, "Si111": 2.388, "Si131": 2.418}, "bond_angles_degrees": [106.6, 120.2, 131.1]}], "end": [{"atom": "H263", "bonds_angstrom": {"Si130": 1.49}}, {"atom": "H264", "bonds_angstrom": {"Si117": 1.542}}, {"atom": "Si130", "bonds_angstrom": {"H263": 1.49, "Si120": 2.333, "Si111": 2.4, "Si131": 2.443}, "bond_angles_degrees": [95.0, 99.2, 99.3, 106.5, 119.4, 128.3]}]}, "near_atoms_in_HSE06_angstrom": {"start": {"H264": [0.98, -0.56, 0.22], "H263": [0.98, 0.08, -0.2], "Si117": [-1.38, 1.06, -0.95], "Si128": [0.22, 2.11, 0.45], "N142": [0.07, 1.22, 1.97], "Si107": [-0.73, -0.9, -2.12], "Si130": [1.68, -2.54, 0.63], "Si120": [-0.1, -2.8, -0.84], "O207": [-2.65, -1.62, 0.79], "Si112": [2.29, 2.16, -0.73], "Si160": [1.3, 0.46, 2.95], "Si127": [-3.27, 1.12, 0.45], "O195": [2.68, 0.33, 2.12], "N138": [-2.7, 0.7, 2.11], "Si101": [2.89, 0.26, -2.03], "Si157": [-1.41, 1.56, 2.84], "Si100": [1.11, -0.32, -3.47], "Si126": [-1.95, -3.13, 0.5], "Si162": [-2.86, -1.0, 2.29], "Si111": [3.48, -1.6, -0.64], "N140": [1.07, -1.1, 3.79], "Si131": [1.31, -2.67, 3.01], "Si109": [0.51, -4.67, -2.11], "N141": [0.06, -3.9, 3.45], "O189": [2.72, -3.33, 3.53], "O235": [3.05, -5.27, 1.79]}, "top, those over 0.1 Å from the start": {"H264": [0.0, 0.0, 0.0], "H263": [0.66, -0.62, 0.47], "Si117": [-1.3, 0.97, -0.92], "Si130": [1.48, -2.06, 0.63]}, "end, those over 0.1 Å from the start": {"H264": [-0.99, -0.16, 0.21], "H263": [0.94, -0.62, 0.71], "Si117": [-1.31, 0.92, -0.84], "Si107": [-0.72, -0.94, -2.26], "Si130": [1.48, -2.01, 0.64], "O207": [-2.78, -1.67, 0.81]}}, "other_routes_in_r²SCAN": ["Its end relaxed to quite another structure.", "Its end relaxed to quite another structure."], "run_times": ["r²SCAN relaxation in our DFT code (262 atoms): 54 s on 16 vCPUs (AMD EPYC).", "r²SCAN single point with a search for lower states in our DFT code, 5 runs (261 to 263 atoms): 115 to 362 s each on 16 vCPUs (AMD EPYC, Intel Xeon).", "sketches of the reaction's routes from a model of springs: 3 s on 2 vCPUs (Intel Xeon).", "searches for saddles and their ends with a learned potential, and not DFT (263 atoms): 70 s on one shared H100.", "r²SCAN single point in our DFT code, 3 runs (263 atoms): 79 to 89 s each on 16 vCPUs (AMD EPYC).", "r²SCAN relaxation of a reaction's end in our DFT code, 7 runs (261 to 263 atoms): 119 to 539 s each on 16 vCPUs (AMD EPYC, Intel Xeon).", "search of the reaction's routes with the learned potential PET-MAD (263 atoms): 889 s on 16 vCPUs (Intel Xeon).", "r²SCAN elastic band in our DFT code (263 atoms): 1,025 s on 32 vCPUs (AMD EPYC).", "HSE06 relaxation in our DFT code (262 atoms): 19 s on one H200.", "HSE06 single point with a search for lower states in our DFT code (262 atoms): 33 s on one H200.", "HSE06 relaxation of a reaction's end in our DFT code, 3 runs (261 to 263 atoms): 979 to 1,418 s each on 16 vCPUs (AMD EPYC, AMD EPYC 9755, Intel Xeon).", "HSE06 elastic band in our DFT code (263 atoms): 9,139 s on 32 vCPUs (Intel Xeon).", "HSE06 single point with a search for lower states in our DFT code, 3 runs (263 atoms): 1,264 to 1,408 s each on 32 vCPUs (AMD EPYC 9755, Intel Xeon).", "HSE06 single point with a search for lower states in our DFT code (261 atoms): 34 s on one H100.", "HISS single point with a search for lower states in our DFT code, 3 runs (263 atoms): 853 to 1,115 s each on 32 vCPUs (Intel Xeon).", "HISS single point with a search for lower states in our DFT code (262 atoms): 62 s on one H200.", "HISS single point with a search for lower states in our DFT code (261 atoms): 49 s on one H100.", "RPBE single point with a search for lower states in our DFT code, 5 runs (261 to 263 atoms): 96 to 412 s each on 16 vCPUs (AMD EPYC, Intel Xeon).", "r²SCAN+rVV10 single point with a search for lower states in our DFT code, 5 runs (261 to 263 atoms): 92 to 244 s each on 16 vCPUs (AMD EPYC, Intel Xeon).", "LC-ωPBE single point with a search for lower states in our DFT code, 3 runs (263 atoms): 3,442 to 3,916 s each on 32 vCPUs (AMD EPYC 9755, Intel Xeon).", "LC-ωPBE single point with a search for lower states in our DFT code, 2 runs (261 to 262 atoms): 88 to 95 s each on one H100.", "r²SCAN displacements of hydrogen in our DFT code, 3 runs (263 atoms): 496 to 753 s each on 16 vCPUs (AMD EPYC, Intel Xeon)."]}